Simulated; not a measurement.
{"formula": "Sr2NdTaO6", "space_group": "P2_1/c", "property": "band gap under pressure", "method": {"name": "r²SCAN, from cells of slightly less and more volume with the shape and atoms relaxed, at 0 K", "program": "our DFT code", "known_error": "In our tests of r²SCAN on nine mostly stiff crystals without moments, the gap's dE/d ln V was on average 1.0 eV from the measured one and its dE/dP 7 meV per GPa, though a soft crystal's error per GPa can be many times that; none of those tests used our PAW files with 4f in the core."}, "notes": ["With 4f held in the core, the band edges are those of the other electrons, and the real crystal may have a 4f level between them.", "The slopes leave out spin–orbit coupling, which can change them.", "The remaining notes are on the crystal's structure and ground state.", "Nd is calculated as trivalent, with its 4f electrons held in the core, so their moment and levels are left out. Its PAW file is pslibrary's, regenerated with an added f projector that was set by agreement with VASP.", "The gap in r²SCAN is usually too narrow, but the 4f levels that are left out, above all Pr's and Tb's, can really lie inside a wide gap, and make the real one narrower still.", "The ground state's values with spin–orbit coupling are our DFT code's without it, plus the changes that VASP finds in r²SCAN, since our DFT code can't add it with our PAW files that hold 4f electrons in the core."], "caution": "Some of these results are doubtful; see the notes after them.", "values": {"gap_slope_with_pressure_meV_per_GPa": 13.6, "gap_slope_with_log_volume_eV": -1.91, "least_direct_gap_slope_with_log_volume_eV": null, "hydrostatic_bulk_modulus_GPa": 141}, "structure": {"cell": {"a": 5.871, "b": 6.015, "c": 10.203, "beta": 124.82}, "sites": [["Sr", "4e", 0.2604, 0.0443, 0.7487], ["Nd", "2a", 0, 0, 0], ["Ta", "2d", 0.5, 0, 0.5], ["O", "4e", 0.1772, 0.0352, 0.2722], ["O", "4e", 0.2735, 0.6863, 0.0469], ["O", "4e", 0.3732, 0.2729, 0.555]], "relaxed_in": "r²SCAN", "starting_structure": "a measured one from the Crystallography Open Database"}, "ground_state": {"method": "r²SCAN", "program": "our DFT code", "energy_above_hull_meV_per_atom": 0, "band_gap_eV": 4.25, "band_gap_with_spin_orbit_eV": 4.19, "magnetic_order_without_4f_moments": "none"}, "notes_on_the_results": {"notes": ["With 2% less and more volume (steps of 0.02 in ln V), and the shape and atoms relaxed, the pressure changes by +2.94 and −2.69 GPa, which is a bulk modulus of 141 GPa. Each 1% of volume changes a by 0.33%, b by 0.30% and c by 0.34%, and the angles too.", "The r²SCAN gap changes by +37 meV when squeezed and by −40 meV when stretched, so dE/d ln V is −1.91 eV and dE/dP is 13.6 meV per GPa.", "The least direct gap changes by +46 meV when squeezed and by −56 meV when stretched. Those make no single slope. The squeezed side alone gives a dE/d ln V of −2.31 eV and the stretched side −2.78, and neither counts as a result."]}, "run_times": {"this_property": ["Our DFT code, r²SCAN relaxation in a fixed cell, 7 runs (20 atoms, 140 k-points): from 14 s (1 step) to 30 s (4 steps) on 16 vCPUs (AMD EPYC), summing to 2.7 min.", "Our DFT code, r²SCAN single point with band energies, 3 runs (20 atoms, 36 k-points, bands at 60 k-points): 9 to 19 s each on 16 vCPUs, summing to 37 s.", "Together these used 54 vCPU-minutes."]}}